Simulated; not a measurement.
{"formula": "Al2TiO5", "space_group": "Cmcm", "property": "point defect", "of": {"defect": "Ga on Ti's site"}, "method": {"name": "r²SCAN supercell at one k-point, searched from several starting structures in PBEsol, corrected for its size, and set against HSE06's band edges", "program": "VASP 6.6.1, with our DFT code for the band edges and the permittivity, and pydefect 0.10.1 for the correction", "known_error": "Twenty-four acceptors' levels were 0.26 eV from measured ones on average, and mostly too deep, and localised holes were up to 0.8 eV too deep; formation energies were 0.5 eV off for Schottky and Frenkel pairs, nearly all in halides, and a like calculation of neutral oxygen vacancies was 0.8 eV off."}, "notes": ["Charges from +3 to −1 were calculated, in a supercell of 96 atoms whose images lie 10.0 Å apart. There, at one mean-value k-point, away from Γ, VASP relaxed twelve defect structures with PBEsol, and then, with r²SCAN, the best at each charge that the defect held. A relaxation stops, often at its first step in the second functional, once it is predicted to gain under 4 meV more in the first or 8 meV in the second, and that gain is counted. One that runs out of steps may have up to 50 meV left. The size correction (after Kumagai and Oba) uses a static permittivity of 9 to 24 by axis.", "The remaining notes are on the crystal's structure and ground state.", "In a wide-gap oxide of Ti, V, Nb, Ta, Mo or W, the gap in r²SCAN is typically 0 to 15% below the measured edge of absorption, by our tests."], "caution": "Some of these results are doubtful; see the notes after them.", "values": {"host_band_gap_eV": 4.75, "stable_charges": [1, 0, -1], "further_charges_may_be_stable": true, "transition_levels": [{"charges": "+1/0", "above_valence_band_eV": null, "below_conduction_band_eV": null}, {"charges": "0/-1", "above_valence_band_eV": 1.34, "below_conduction_band_eV": 3.42, "kind": "hole localised at the defect"}], "formation_energy_with_fermi_level_at_valence_band_top_eV": {"+1": 0.83, "0": 1.66, "-1": 3.0}, "formation_energy_with_fermi_level_in_mid_gap_eV": 0.62, "growth_for_these_energies": {"favours_the_defect": "most", "chemical_potentials_from_elements_at_0_K_eV": {"Ga": -3.57, "Ti": -7.78}, "in_equilibrium_with": ["the phases into which the crystal would decompose, in its place", "O₂ gas at 1000 K and 1 bar", "solid Al₂O₃ from the Materials Project", "solid Ga₂O₃ from the Materials Project"]}, "unpaired_electrons": {"+1": 0, "0": 1, "-1": 0}, "capture_of_a_carrier": {"charge_before": 0, "captures": "electron", "zero_phonon_line_eV": 3.41, "relaxation_energy_eV": 1.22, "mean_phonon_energy_meV": 68, "huang_rhys_factor": 18.0, "classical_barrier_to_nonradiative_capture_eV": 0.98, "emission_peak_if_radiative_eV": 2.19, "emission_width_at_300_K_eV": 0.73}}, "structure": {"cell": {"a": 3.592, "b": 9.347, "c": 9.671}, "sites": [["Al", "8f", 0, 0.1405, 0.0557], ["Ti", "4c", 0, 0.8159, 0.25], ["O", "4c", 0, 0.2359, 0.25], ["O", "8f", 0, 0.0445, 0.617], ["O", "8f", 0, 0.3125, 0.5665]], "relaxed_in": "r²SCAN", "starting_structure": "a calculated one from the Materials Project"}, "ground_state": {"method": "r²SCAN", "program": "our DFT code", "energy_above_hull_meV_per_atom": 23, "magnetic_order": "none"}, "notes_on_the_results": {"notes": ["Aligned by the mean electrostatic potential, HSE06's valence-band top lies 0.76 eV below r²SCAN's, and its conduction-band bottom 0.54 eV above r²SCAN's, whose gap is 3.45 eV with the supercell's settings. Unless it is said below, a deep level stays put while those edges move, so its depth changes by that edge's shift.", "The level (+1/0) isn't settled, since if the localised hole comes out too deep, it comes out too near the valence band. The crossing (+1/−1) doesn't depend on that, and lies 1.08 eV above the valence-band top. At the level (0/−1) the hole is localised on a single O (one with 2 Al and 1 Ga neighbours). Its energy is taken from the orbital that it empties, in the distorted cell with that orbital filled, since r²SCAN would spread it out, and moves with the valence-band top from r²SCAN to HSE06.", "At a charge of −1, it has 6 O at 1.84 to 2.18 Å, where Ti had 6 O at 1.83 to 2.14 Å. At a charge of +1, it has 6 O at 1.90 to 1.97 Å, where Ti had 6 O at 1.83 to 2.14 Å, and lies 0.3 Å off the site. At a charge of +2, with one unpaired electron and 88% of the atoms' spin on two O, it has 6 O at 1.86 to 2.16 Å, where Ti had 6 O at 1.83 to 2.14 Å, and lies 0.5 Å off the site. At a charge of 0 the defect has the localised hole. 84% of its orbital is on one O. The O's 2 bonds to Al, of 1.78 to 1.82 Å, lengthen by between 0.10 and 0.14 Å, and its bond to Ga, of 1.84 Å, lengthens by 0.15 Å.", "These energies put the crystal 23 meV per atom above its competing phases of other formulas, which is within the functional's error, so it is taken as level with them, which narrows the chemical potentials' range or fixes them.", "At a charge of 0 the defect can capture an electron from the conduction-band bottom, which frees 3.41 eV. The atoms then move, by 1.7 amu^½ Å in mass-weighted distance, and give 1.22 eV to phonons, so the emission peaks at 2.19 eV. Of that relaxation, 0.35 eV is the correction for the cell's size, mostly for the ions' polarisation beyond it. The motion and its forces are only those within the cell. By the forces that set off that motion, the phonons' mean energy is 68 meV, and so the Huang–Rhys factor is 18. That makes the band 0.68 eV wide at half its height in the cold, and 0.73 eV at 300 K. The two states' parabolas cross 0.98 eV up, which is the classical barrier to capture without light. Any error in HSE06's gap passes into these energies. Stiff modes rule the phonons' mean energy, so the Huang–Rhys factor is a lower bound. The electron is taken from its band's edge, though by this method it first traps itself in this crystal, by 0.53 eV, which would lower the zero-phonon line by as much. In our tests in GaN, this method's emission peaks were 0.15 to 0.9 eV too low.", "At a charge of +2 the last hole lies on the host, is repelled by the defect, and is bound by less than the valence-band top moves from r²SCAN to HSE06, so that charge isn't counted. By this method a hole also traps itself in the perfect crystal, by 0.39 eV, so no more than the rest of its depth binds it to the defect. Whether a charge more positive than +1 is stable isn't known, since that turns on an energy that this method can't give.", "These numbers aren't settled, and are only for information. With the Fermi level at the valence-band top, the formation energy came out at 0.08 eV at a charge of +2. Counted from the valence-band top, the runs put the level (+2/+1) at 0.75 eV and the level (+1/0) at 0.83 eV.", "O₂ is taken as no richer than at 1000 K and 1 bar, and all else is at 0 K. With the Fermi level less than 1.76 eV below the conduction-band bottom its energy is below zero, so it would form until it had pushed the Fermi level back.", "The charge 0 is stable by only 0.26 eV, which is within this method's error, so it may not be stable at all. This Ga has no valence electron left to give once the defect's charge is −1, so at +1 the further holes are on the host's atoms, some of which may have formed a new bond. Only the nearest neighbours are listed, so longer bonds may be left out. In such a compound of Ti, HSE06's gap may be too wide as well as too narrow, and the levels' depths err with it. The edges' error also passes into the formation energies of charged states, and of those with a shallow or localised carrier."]}, "run_times": {"this_property": ["Our DFT code, r²SCAN single point (16 atoms, 80 k-points): 15 s on 4 vCPUs (Intel Xeon Platinum 8259CL).", "Our DFT code, HSE06 single point with band energies (16 atoms, 48 k-points, bands at 3 k-points): 32 s on 16 vCPUs (AMD EPYC).", "Our DFT code, r²SCAN single point with band energies (16 atoms, 108 k-points, bands at 4 k-points): 4 s on 4 vCPUs (AMD EPYC).", "Our DFT code, r²SCAN DFPT Γ-point phonons, permittivity and Born charges with their ground state (16 atoms, 80 k-points, further k-points of its own for the field's response): 14 s on 16 vCPUs (AMD EPYC).", "pydefect, finite-size charge corrections, 19 runs: 2 to 4 s each on 4 vCPUs, summing to 47 s.", "Its runs, timed or not, include those on the perfect crystal, and any on an element, but not those behind its hull of competing phases."]}}